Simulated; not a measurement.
{"formula": "TiFePt14", "space_group": "P4/mmm", "property": "orbital make-up of the electronic states", "method": {"name": "r²SCAN, with Löwdin's projections of the states", "program": "our DFT code", "known_error": "In our tests on 61 crystals, our DFT code and VASP agreed within 0.05 eV on a centre and 1 point on a share nine times in ten, but another choice of orbitals often changes a share by 10 to 60% of itself, and typically moves a centre by 0.1 eV, or by 0.3 for an early metal's d and 0.7 for a metal's p."}, "notes": ["Our DFT code projects the states on free atoms' orbitals, made orthogonal by Löwdin's method, and our own script averages over energy, so counts and shares are approximate.", "A shell's centre is the mean energy of the middle 80% of its filled states, over all its element's atoms, and its marks are the means around their 10% and 90% points. Its count includes its share of the bonds, so a formally empty shell has one too.", "Energies are from the Fermi level, and states are counted down to −12 eV, or −17 for Ti 3d. A shell may have gaps between its marks, so its centre is a mean and needn't be a level. Weight in a distant band can pull a mark far out, and the centre too.", "Densities of states are of both spins, and are converged to about 5%, except beside narrow peaks and in dips. Those at the Fermi level are averaged over about 0.1 eV, so beside a steep edge they take in its tail.", "The rest of the states lies in shells that aren't named, such as most elements' outer s, or in no orbital, as between the atoms. Most metals' empty p shells aren't projected on, so their neighbours' counts and shares take in part of that weight.", "These states are calculated without spin–orbit coupling, which would split Pt 5d.", "The remaining notes are on the crystal's structure and ground state.", "r²SCAN puts the magnetic metals Cr, Fe and Co too low in energy beside many of their compounds, so one that has been made can seem unstable, most of all where that element is among its competing phases.", "r²SCAN can give a metal moments that are too large, or that the real one lacks, and can choose the wrong order."], "caution": "The crystal's structure or ground state is in some doubt; see the notes after the results.", "values": {"filled_shells": {"Ti 3d": {"electrons_per_atom": 2.7, "centre_eV": -3.05, "lower_mark_eV": -6.2, "upper_mark_eV": -0.7}, "Fe 3d": {"electrons_per_atom": 6.3, "centre_eV": -4.07, "lower_mark_eV": -6.1, "upper_mark_eV": -1.3}, "Pt 5d": {"electrons_per_atom": 8.9, "centre_eV": -3.51, "lower_mark_eV": -6.2, "upper_mark_eV": -0.8}}, "states_at_the_fermi_level_per_eV_per_atom": 1.01, "mean_states_per_eV_per_atom_in_ranges_from_the_fermi_level": {"−1.5 to 0 eV": 1.08, "−0.3 to 0 eV": 1.03, "0 to 0.3 eV": 0.87, "0 to 1.5 eV": 0.68}, "shares_at_the_fermi_level_percent": {"Pt 5d": 85, "Ti 3d": 4, "Fe 3d": 3, "the rest": 9}, "states_at_the_fermi_level_per_eV_per_atom_of_its_element": {"Ti 3d": 0.61, "Fe 3d": 0.41, "Pt 5d": 0.98}}, "structure": {"cell": {"a": 5.532, "c": 7.886}, "sites": [["Ti", "1a", 0, 0, 0], ["Fe", "1c", 0.5, 0.5, 0], ["Pt", "1b", 0, 0, 0.5], ["Pt", "1d", 0.5, 0.5, 0.5], ["Pt", "2e", 0, 0.5, 0.5], ["Pt", "2f", 0, 0.5, 0], ["Pt", "8r", 0.2499, 0.2499, 0.2411]], "relaxed_in": "r²SCAN", "starting_structure": "a calculated one from the Alexandria database"}, "ground_state": {"method": "r²SCAN", "program": "our DFT code", "energy_above_hull_meV_per_atom": 37, "magnetic_order": "ferromagnetic", "kind_of_order_is_decided_in_this_method": false}, "notes_on_the_results": {"notes": ["Within 1.5 eV of the Fermi level the density of states, per eV and atom and averaged over about 0.1 eV, is highest (1.23) at the lower end of that range. Within 1.5 eV of the Fermi level it is lowest (0.52) at +0.55 eV.", "The remaining notes are on the crystal's structure and ground state.", "The magnetic order is undecided, since the lowest states are too close to rank with confidence."]}, "run_times": {"this_property": ["Our DFT code, r²SCAN single point with density of states (16 atoms, 245 k-points, 1,296-point k-mesh for the density of states, spin-polarised): 1.7 min on 16 vCPUs (Intel Xeon)."]}}